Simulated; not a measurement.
{"formula": "CuOsCl6", "space_group": "C2/m", "property": "Mössbauer parameters", "of": {"nucleus": "189Os"}, "method": {"name": "r²SCAN+rVV10", "program": "dft", "known_error": "These runs use the DFT code's usual PAW data, as the ground state did."}, "notes": ["The parameters are for atoms at rest. Velocities are for the γ ray of 36.2 keV. They are calculated without the U, on the structure and in the magnetic order that r²SCAN+U+rVV10 gave. The coupling is eQVzz, for the ground level's tabulated quadrupole moment Q of +860 mb (Stone, IAEA, INDC(NDS)-0833, 2021).", "The hyperfine field rests on the calculated magnetic order, leaves out its orbital and dipolar parts, which can be as large, and isn't given as a value. It has hardly been tested at this nucleus, and may be several times off.", "The isomer shift is against a source of ¹⁸⁹Ir, from the density at the nucleus by a straight line that is fitted to the measured shifts of 5 sites. So few sites, none of them in an alloy, make the known error itself unsure, and three of them are complex ions, which we calculated in salts of our own choice. We haven't compared this nucleus's calculated couplings with measured ones.", "Spin–orbit coupling is left out, which can move the gradients at and beside Os. In our tests it moved some heavy elements' by next to nothing, and Bi's in Bi₂Se₃ by over half.", "The gradients are those of the magnetic state, whose order, uneven filling of the orbitals or slight distortion can give a site a gradient or an asymmetry that the structure's symmetry forbids.", "The gradient at Os depends on how its open d shell is filled, which spin–orbit coupling, left out here, can change. In our tests on four salts of Fe with nearly degenerate d orbitals, the splittings were mostly 1.6 to 3 times too large.", "The remaining notes are on the crystal's structure and ground state.", "The magnetic orders were compared without spin–orbit coupling, which is strong on Os, and can change which is lowest.", "r²SCAN+U+rVV10 can choose the wrong magnetic order, or give one to a crystal that really has none."], "caution": "The crystal's structure or ground state is in some doubt; see the notes after the results.", "structure": {"cell": {"a": 6.203, "b": 10.283, "c": 6.85, "beta": 123.38}, "sites": [["Cu", "2a", 0, 0, 0], ["Os", "2c", 0, 0, 0.5], ["Cl", "4i", 0.4384, 0, 0.7202], ["Cl", "8j", -0.0023, 0.1526, 0.7571]], "relaxed_in": "r²SCAN+U+rVV10 (U = 3 eV on Cu)", "starting_structure": "a calculated one from the Alexandria database"}, "values": {"sites": {"Os": {"isomer_shift_mm_per_s": 0.98, "quadrupole_coupling_mm_per_s": 10.14, "Vzz_1e21_V_per_m2": 14.2, "asymmetry": 0.16, "Vzz_axis": "towards a neighbouring Cl", "contact_hyperfine_field_T": null}}}, "ground_state": {"method": "r²SCAN+U+rVV10", "program": "dft", "energy_above_hull_meV_per_atom": 14, "magnetic_order": "antiferromagnetic"}, "notes_on_the_results": {"notes": ["At Os the calculation gives a contact hyperfine field of size 56.8 T.", "By Löwdin's projections in the DFT code, Os's d orbitals hold 6.41 electrons, and dxy + dx²−y² − (dxz + dyz)/2 − dz² is +0.54, with z along the axis of Vzz. These counts move charge from anions to cations, so they compare only between sites with like neighbours, and to about 0.03 electron. A positive imbalance makes Vzz more positive, but uneven p orbitals, which aren't counted, often outweigh it.", "The remaining notes are on the crystal's structure and ground state.", "The electrons with a U may settle in several states, and this is the lowest that a search found in this cell.", "The crystal has moments on Os, which has no U, and in our tests on such compounds so narrow a gap in r²SCAN+U+rVV10 was typically a seventh of HSE06's."]}, "run_times": {"this_property": ["r²SCAN+rVV10 single point with electric field gradients (16 atoms, 108 k-points, spin-polarised): 44 s on 16 vCPUs (Intel Xeon).", "r²SCAN+rVV10 single point, 3 runs (16 atoms, spin-polarised): from 32 s (32 k-points) to 65 s (108 k-points) on 16 vCPUs (Intel Xeon), summing to 2.5 min.", "Together these used 52 vCPU-minutes."]}}